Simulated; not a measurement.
{"reaction": "TaF4Cl → TaF4 + Cl", "what": "Loss of Cl from chlorotetrafluorotantalum as a radical, in the gas", "about": "Each species is calculated as one uncharged molecule in vacuum, in its lowest form found, whatever its form in a real solid, liquid or vapour. Molecules are chosen to fill series, and some have never been made.", "series": ["Loss of Cl from MF4Cl as a radical, in the gas", "Loss of X from TaF4X as a radical, in the gas", "Loss of Cl from TaClZ4 as a radical, in the gas", "Loss of Cl from TaClₙF₅₋ₙ as a radical, in the gas"], "method": {"program": "The DFT code, in Gaussian basis sets, with all electrons and scalar relativity (X2C).", "structures": "Shapes, conformers and spins were searched with the learned potential OrbMol-v2. The lowest few of each spin were then relaxed in PBE0-D3(BJ), which also gave the harmonic vibrations. That used x2c-TZVPPall on C and H, and the energies' basis on other atoms.", "energies": "Single points on those structures, each with a search for lower electronic states, in x2c-TZVPPall (quadruple zeta from K on) with added diffuse functions, and with no counterpoise correction. Open shells are unrestricted, and so is a singlet where that lowers it. Each species has the spin that is lowest in ωB97M-V, which is the main method. ωB97M(2) is a double hybrid. Its second-order term can fail badly for a partly filled d shell, above all in the first row.", "CCSD(T)": "On restricted Hartree–Fock orbitals, in x2c-TZVPPall, plus MP2's change on going to x2c-QZVPPall with added diffuse functions. Hf to Hg instead have cc-pwCVTZ-PP and cc-pwCVQZ-PP, with core potentials. The valence is correlated, with any shells just under it, and the rest is frozen. It isn't extrapolated to a complete basis.", "thermal_terms": "An ideal gas at 1 bar, of rigid rotors with PBE0-D3(BJ)'s unscaled harmonic vibrations. The entropy of modes under about 100 cm⁻¹ is damped by Grimme's formula. Only one conformer counts, so entropies and free energies of floppy molecules are rough. All the methods share these terms, and the spin–orbit shift.", "charges_and_bond_orders": "Intrinsic charges and spin populations come from the DFT code's own form of intrinsic atomic orbitals, and bond orders are Wiberg–Mayer indices in similar orbitals.", "spin_orbit_coupling": "Its shift is that of self-consistent two-component PBE0, in a triple-zeta basis with spin–orbit core potentials on heavy atoms. A light degenerate radical has its first-order lowering instead, and a free F, Cl or Br atom has its hydride's shift plus that lowering (an atom's from the DFT code's built-in PBE atom)."}, "check_against_measurements": "On 30 measured transition metals' bond enthalpies (nearly all to F, Cl or methyl, and none of them to Zr or Hf), ωB97M-V is off by a mean of 18 kJ/mol (4.8%), and passes the marks that were set beforehand. Its changes between like molecules are 23% off, and 47 of the 49 clear ones have the right sign. The other methods' mean errors are PBE0-D3(BJ) 3.7%, r²SCAN-D4 6.2%, ωB97M(2) 5.3%, CCSD(T) 3.8% on 25. CCSD(T)'s leaves out 1 case with a free Cu atom or opposed spins, withheld by a rule made after this check showed that such values can be far off.", "check_of_the_search": "Of 139 random reactions that were searched again, with 2.5 times the effort and other random starts, 0 of 263 species and 2 of 32 saddles came out over 4 kJ/mol lower. The largest fall in a barrier was 41 kJ/mol (13%). The reaction enthalpies moved by a mean of 0.1 kJ/mol (0.04%). That leaves out 1 whose repeat hadn't ended.", "products_less_reactants": {"enthalpy_at_298_K_kJ_per_mol": {"ωB97M-V": 410.3, "PBE0-D3(BJ)": 411.1, "r²SCAN-D4": 424.0, "ωB97M(2)": 414.5, "CCSD(T)": 411.9}, "agreement": "The 5 values agree on its sign. They span 14 kJ/mol, or 3% of ωB97M-V's.", "its_parts_kJ_per_mol": {"ωB97M-V electronic energy": 417.5, "spin–orbit shift": -4.6, "PBE0-D3(BJ) zero-point energy": -5.2, "heating to 298 K": 2.6}, "PBE0-D3(BJ)_entropy_at_298_K_J_per_mol_K": 136, "ωB97M-V_Gibbs_energy_at_1_bar_kJ_per_mol": {"298 K": 370, "500 K": 341, "700 K": 313}, "D3(BJ)_dispersion's_part_of_PBE0's_value_kJ_per_mol": 5.4}, "the_broken_bond_in_PBE0-D3(BJ)": {"ligand": "Cl", "distances_Å": {"Ta–Cl": 2.261}, "bond_order": 1.07, "relaxed_force_constant_N_per_m": 278, "ligand's_intrinsic_charge_e": -0.27, "ligand's_Bader_charge_e": -0.52, "electronic_energy_to_part_the_unrelaxed_fragments_kJ_per_mol": 479, "their_relaxation_afterwards_kJ_per_mol": {"the rest": -61, "the ligand": 0}}, "ceilings_on_the_rate": {"method": "A rough ceiling, as no path was searched: the equilibrium constant, times the rate at which the two products would rejoin if every collision of hard spheres 5 Å across did so, and at most kT/h. A barrier to rejoining, a change of spin or the need to line up makes the real rate lower, perhaps by powers of ten. It's the forward rate alone, in the high-pressure limit, so a small molecule at a reactor's pressure can be far slower, and a surface far faster. The rates aren't checked against measurements, and an error of 10 kJ/mol changes one 8-fold at 300 °C. The methods share their entropies, whose error can be tenfold too, and isn't in the spread.", "200 °C": {"log10_of_the_rate_per_s": {"ωB97M-V": -28.3, "PBE0-D3(BJ)": -28.4, "r²SCAN-D4": -29.8, "ωB97M(2)": -28.7, "CCSD(T)": -28.5}, "spread_across_methods_in_powers_of_ten": 1.5, "in_ωB97M-V": {"set_by": "the products' parting", "ΔH_kJ_per_mol": 410, "log10_of_the_prefactor_of_exp(−ΔH/RT)_per_s": 17.0}}, "300 °C": {"log10_of_the_rate_per_s": {"ωB97M-V": -20.4, "PBE0-D3(BJ)": -20.5, "r²SCAN-D4": -21.6, "ωB97M(2)": -20.8, "CCSD(T)": -20.5}, "spread_across_methods_in_powers_of_ten": 1.3, "in_ωB97M-V": {"set_by": "the products' parting", "ΔH_kJ_per_mol": 410, "log10_of_the_prefactor_of_exp(−ΔH/RT)_per_s": 17.0}}, "400 °C": {"log10_of_the_rate_per_s": {"ωB97M-V": -14.8, "PBE0-D3(BJ)": -14.9, "r²SCAN-D4": -15.9, "ωB97M(2)": -15.2, "CCSD(T)": -15.0}, "spread_across_methods_in_powers_of_ten": 1.1, "in_ωB97M-V": {"set_by": "the products' parting", "ΔH_kJ_per_mol": 410, "log10_of_the_prefactor_of_exp(−ΔH/RT)_per_s": 17.0}}}, "species": [{"species": "TaF4Cl", "name": "chlorotetrafluorotantalum", "formula": "ClF4Ta", "spin": "singlet", "starts_relaxed": {"by the learned potential": 16, "by DFT, until clearly higher": 4}, "in_PBE0-D3(BJ)": {"bonds_to_the_centre": [{"ligand": "F", "count": 2, "distances_Å": {"Ta–F": 1.84}, "bond_order": 0.87, "relaxed_force_constant_N_per_m": 480, "ligand's_intrinsic_charge_e": -0.43}, {"ligand": "F", "count": 2, "distances_Å": {"Ta–F": 1.872}, "bond_order": 0.81, "relaxed_force_constant_N_per_m": 449, "ligand's_intrinsic_charge_e": -0.47}, {"ligand": "Cl", "count": 1, "distances_Å": {"Ta–Cl": 2.261}, "bond_order": 1.07, "relaxed_force_constant_N_per_m": 278, "ligand's_intrinsic_charge_e": -0.27}], "angles_degrees": {"Cl–Ta–F": [94, 118], "F–Ta–F": [88, 124, 173]}, "centre's_charge_e": {"intrinsic": 2.07, "Bader": 3.12}, "dipole_moment_D": 0.77, "highest_filled_level_eV": -10.5, "orbital_gap_eV": 7.67, "zero_point_energy_kJ_per_mol": 26.9, "entropy_at_298_K_J_per_mol_K": 370, "strongest_harmonic_infrared_bands_[cm⁻¹,km/mol]": [[185, 25], [421, 66], [662, 264], [708, 167], [734, 68]], "atoms_Å": "Ta 0.000 0.000 0.000; F 0.257 1.269 -1.308; F 1.816 -0.433 -0.140; F -1.834 0.363 -0.086; F -0.390 -1.769 -0.326; Cl 0.177 0.660 2.155"}}, {"species": "TaF4", "name": "tantalum tetrafluoride", "formula": "F4Ta", "spin": "doublet", "⟨S²⟩_in_ωB97M-V": 0.751, "starts_relaxed": {"by the learned potential": 16, "by DFT, until clearly higher": 5}, "in_PBE0-D3(BJ)": {"bonds_to_the_centre": [{"ligand": "F", "count": 4, "distances_Å": {"Ta–F": 1.857}, "bond_order": 0.85, "relaxed_force_constant_N_per_m": 473, "ligand's_intrinsic_charge_e": -0.47}], "angles_degrees": {"F–Ta–F": [97, 140]}, "centre's_charge_e": {"intrinsic": 1.87, "Bader": 2.7}, "centre's_intrinsic_spin_population": 0.96, "dipole_moment_D": 0.0, "highest_filled_level_eV": -6.6, "orbital_gap_eV": 3.92, "zero_point_energy_kJ_per_mol": 21.7, "entropy_at_298_K_J_per_mol_K": 340, "strongest_harmonic_infrared_bands_[cm⁻¹,km/mol]": [[161, 44], [672, 56], [682, 401]], "atoms_Å": "Ta 0.000 0.000 0.000; F 0.083 1.720 -0.693; F -1.391 0.309 1.191; F 1.829 -0.321 0.011; F -0.521 -1.708 -0.510"}}, {"species": "Cl", "name": "chlorine atom", "formula": "Cl", "smiles": "[Cl]", "spin": "doublet", "⟨S²⟩_in_ωB97M-V": 0.752}], "run_times": ["search over shapes, conformers and spins, with the learned potential OrbMol-v2, 2 runs (5 to 6 atoms): 16 to 30 s each on 4 vCPUs (AMD EPYC).", "PBE0-D3(BJ) relaxations and vibrations, in the DFT code, 3 runs (1 to 6 atoms): 5 to 732 s each on 4 vCPUs (AMD EPYC, Intel Xeon).", "single points in four functionals, with PBE0's charges and bond orders, in the DFT code, 3 runs (1 to 6 atoms): 7 to 129 s each on 4 vCPUs (AMD EPYC, Intel Xeon).", "PBE0 single points without and with spin–orbit coupling, in the DFT code, 3 runs (2 to 6 atoms): 3 to 18 s each on 4 vCPUs (AMD EPYC).", "CCSD(T) in a triple-zeta basis, and MP2 in a quadruple-zeta one, in the DFT code (6 atoms): 62 s on 16 vCPUs (AMD EPYC).", "CCSD(T) in a triple-zeta basis, and MP2 in a quadruple-zeta one, in the DFT code (5 atoms): 168 s on 8 vCPUs (AMD EPYC).", "CCSD(T) in a triple-zeta basis, and MP2 in a quadruple-zeta one, in the DFT code (1 atoms): 4 s on 4 vCPUs (AMD EPYC).", "PBE0-D3(BJ) single points of the two unrelaxed fragments, in the DFT code (5 atoms): 16 s on 4 vCPUs (AMD EPYC)."]}